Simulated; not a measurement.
{"formula": "Dy5S7", "space_group": "C2/m", "property": "surface energy and work function", "of": {"face": "(0 1 0)", "termination": "Dy5S7, with Dy5S7 at 1.90 Å beneath it as cut"}, "method": {"name": "r²SCAN on a slab", "program": "our DFT code", "known_error": "In our r²SCAN tests, work functions were 0.2 eV too low on average and up to 0.7 (37 faces of 16 crystals), and five elements' mean surface energies within 21% of measurement; compounds' are untested."}, "notes": ["The surface stress is rough: in our test on one face of a metal, it went from 0.8 to 1.9 N/m with the mesh and the thickness.", "The cut breaks 16.7 Dy–S (2.67 to 2.93 Å) bonds per nm², for the two new faces together.", "The slab is bare and stoichiometric. A learned potential (PET-OMat) chose its cut and starting positions, from which r²SCAN relaxed it. A reconstruction may have been missed, and no other thickness was tried.", "The remaining notes are on the crystal's structure and ground state.", "Dy is calculated as trivalent, with its 4f electrons held in the core, so their moment and levels are left out. Its PAW file is pslibrary's, regenerated with an added f projector that was set by agreement with VASP."], "structure": {"cell": {"a": 12.82, "b": 3.797, "c": 11.579, "beta": 104.65}, "sites": [["Dy", "2a", 0, 0, 0], ["Dy", "4i", 0.1117, 0, 0.4213], ["Dy", "4i", 0.3001, 0, 0.1878], ["S", "2d", 0, 0.5, 0.5], ["S", "4i", 0.0417, 0, 0.785], ["S", "4i", 0.2592, 0, 0.6473], ["S", "4i", 0.341, 0, 0.9486]], "relaxed_in": "r²SCAN", "starting_structure": "a calculated one from the Materials Project", "slab": {"atoms": 72, "thickness_A": 11.4, "surface_cell": {"a": 11.58, "b": 12.82, "gamma": 75.4}}}, "values": {"surface_energy_J_per_m2": 1.18, "work_function_eV": 3.45, "tensile_surface_stress_averaged_over_directions_N_per_m": 0.7, "outer_atoms_move_out_from_slab_middle_A": {"Dy": {"least": -0.47, "greatest": -0.3}, "S": {"least": 0.0, "greatest": 0.4}}}, "ground_state": {"method": "r²SCAN", "program": "our DFT code", "energy_above_hull_meV_per_atom": 0, "magnetic_order_without_4f_moments": "none"}, "run_times": {"this_property": ["The learned potential PET-OMat, first guess at the structure, which DFT may not use (12 atoms): 7 s on 4 vCPUs (AMD EPYC).", "The learned potential PET-OMat, screening and relaxations of candidate slabs, 3 runs (at most 112 atoms): from 53 s (1 face) to 4.9 min (15 faces) on 16 vCPUs (Intel Xeon), summing to 6.7 min.", "Our DFT code, r²SCAN relaxation in a fixed cell, 3 runs (cell with vacuum): from 35 s (12 atoms, 60 k-points, 5 steps) to 85 s (72 atoms, 12 k-points, 6 steps) on 16 vCPUs, summing to 3.1 min.", "Our DFT code, r²SCAN single point, 6 runs: from 22 s (36 atoms, 45 k-points, cell with vacuum) to 2.2 min (72 atoms, 25 k-points, cell with vacuum) on 16 vCPUs, summing to 5.4 min.", "Together these used 4.1 vCPU-hours.", "These runs were for 3 cuts of its faces together."]}}